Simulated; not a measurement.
{"material": "amorphous Al₅₁Hf₄₉ oxynitride with 24% N", "family": "amorphous high-κ oxides", "design": {"base": "Al", "second": "Hf", "second_percent": 49, "third": null, "third_percent": 0, "fourth": null, "fourth_percent": 0, "nitrogen": 24}, "nominal_atomic_percent": {"Al": 19.94, "Hf": 19.16, "N": 14.62, "O": 46.29}, "method": "One cell of this glass, which learned potentials quenched from the melt and DFT then relaxed. One cell's values scatter about the glass's. Springs kept the hot anions from pairing. So fast a quench leaves more disorder than a real glass has, and the composition may really crystallise or unmix. VASP then calculated the cells in r²SCAN+rVV10 at one k-point, without spin. A cell counts as relaxed if no force is over 0.15 eV/Å. A learned potential proposes how the ions follow a strain or a field, and directions in which it slides are pinned. That can leave one cell's modulus a fifth too high. The moduli are Voigt's averages, an upper bound. Neighbours are counted within 1.32 times the cation's usual distance to its three nearest anions, and their means are over the cations. The mean bond length averages each kind of bond's median. The formation energy is from the elements' crystals and molecules, whose runs had their own cutoff and k-meshes, with no correction. The electrons' responses are plain r²SCAN's. The spectrum is of independent electrons on a finer mesh, with the empty bands raised by HSE06's shift. Tauc's line is fitted where α is 30,000 to 200,000 per cm, and no gap is given where it ends well below the cells' lowest transitions. The index is at 633 nm, from ε∞ in a finite field, with that spectrum's dispersion.", "check_against_measurements": {"summary": "Against measurements on dense films and bulk glasses of oxides and oxynitrides, this method's mean error, and its root-mean-square error in a change, were: density 1% low and 5% (45 cases); Young's modulus 18% low and 21% (29 cases); index 1% high and 3% (34 cases); dielectric constant κ 3% low and 37% (76 cases); Tauc gap 13% low and 23% (31 cases, and 1 with no value). Over amorphous materials of all sorts, they were 1% high and 2% for 50 bond lengths, and 1% high and 13% for 53 coordination numbers. No formation energy or thermal conductivity was compared.", "properties": {"density": {"bar": "met", "least_change_taken_as_resolved": "12%"}, "Young's modulus": {"bar": "missed, with an error in a change of 21% (23% among films), against a bar of 11% and 64% for predicting no change", "least_change_taken_as_resolved": "26%"}, "refractive index": {"bar": "missed, with an error in a change of 4.1% among films, against a bar of 3.5% and 19% for predicting no change", "least_change_taken_as_resolved": "7%"}, "dielectric constant κ": {"bar": "missed, with an error in a change of 37% (45% among films), against a bar of 15% and 90% for predicting no change", "least_change_taken_as_resolved": "57%"}, "Tauc gap": {"bar": "missed, with an error in a change of 23%, against a bar of 9% and 39% for predicting no change", "least_change_taken_as_resolved": "26%"}, "mean bond length": {"bar": "missed, with an error in a change of 2.7% among films, against a bar of 2% and 22% for predicting no change", "least_change_taken_as_resolved": "4%"}, "mean coordination number": {"bar": "missed, with an error in a change of 13% (15% among films), against a bar of 10% and 69% for predicting no change", "least_change_taken_as_resolved": "17%"}}}, "atoms_in_the_cell": {"Al": 19, "Hf": 20, "N": 15, "O": 46}, "density_g_per_cm3": 7.021, "youngs_modulus_gpa": 154.93, "mean_coordination": 5.231, "mean_bond_length_angstrom": 2.011, "formation_energy_ev_per_atom": -2.972, "bulk_modulus_gpa": 140.5, "shear_modulus_gpa": 58.854, "failures": [], "structure_from_the_learned_potential": {"cubic_cell_side_angstrom": 10.613, "positions_angstrom": {"Al": [[8.813, 8.661, 3.504], [10.275, 6.697, 1.771], [5.824, 10.498, 5.967], [9.29, 2.35, 8.373], [7.759, 6.044, 3.147], [4.309, 1.05, 3.196], [0.148, 8.137, 7.536], [4.281, 8.808, 4.475], [2.806, 1.108, 0.958], [5.641, 0.051, 8.725], [8.953, 6.853, 5.978], [5.95, 3.106, 8.483], [9.782, 3.824, 3.654], [7.471, 9.851, 0.588], [0.177, 2.115, 5.953], [8.85, 2.349, 0.765], [5.967, 1.903, 0.682], [4.552, 8.395, 10.233], [1.614, 10.124, 5.233]], "Hf": [[6.105, 6.776, 5.655], [7.368, 8.242, 8.605], [10.438, 10.328, 10.319], [7.863, 0.849, 3.182], [3.541, 2.296, 6.324], [1.169, 5.011, 7.093], [2.384, 10.597, 8.438], [4.224, 5.661, 8.181], [8.626, 10.365, 6.419], [7.641, 3.931, 5.904], [1.832, 6.602, 10.178], [9.561, 5.309, 9.594], [1.767, 4.563, 2.152], [4.212, 6.536, 2.073], [1.105, 7.185, 4.494], [1.703, 9.096, 2.078], [6.729, 5.358, 0.354], [5.499, 3.817, 3.281], [1.232, 3.163, 9.795], [0.759, 1.538, 2.756]], "N": [[10.04, 1.745, 10.034], [9.899, 1.111, 7.181], [6.922, 10.038, 7.528], [10.347, 3.913, 8.365], [7.754, 5.681, 6.609], [7.543, 1.052, 0.953], [2.529, 0.364, 2.662], [10.531, 8.081, 3.141], [9.339, 2.271, 2.598], [9.001, 8.332, 7.146], [0.4, 5.2, 0.418], [0.039, 6.165, 5.873], [6.171, 9.295, 10.066], [1.803, 2.661, 1.116], [7.877, 7.335, 4.453]], "O": [[1.629, 3.118, 6.358], [3.433, 8.354, 1.133], [0.057, 10.424, 1.693], [2.461, 1.93, 8.785], [8.507, 6.452, 1.606], [9.571, 3.281, 5.382], [5.259, 8.724, 5.916], [4.045, 9.808, 8.993], [8.778, 9.27, 10.074], [2.514, 8.901, 4.204], [1.968, 10.538, 10.553], [2.541, 0.372, 6.429], [6.159, 5.679, 2.447], [8.036, 4.409, 3.772], [5.381, 6.883, 0.384], [7.593, 2.912, 7.78], [1.018, 3.33, 3.639], [7.761, 9.469, 2.314], [4.913, 10.404, 4.233], [5.839, 4.73, 5.087], [0.65, 7.898, 0.632], [2.34, 4.782, 8.92], [0.755, 9.407, 8.656], [7.191, 0.88, 5.273], [4.792, 7.254, 3.921], [10.548, 5.39, 3.026], [0.951, 8.718, 6.051], [7.903, 6.459, 9.577], [4.499, 1.198, 1.326], [6.089, 1.882, 3.137], [2.22, 6.661, 2.87], [4.906, 0.967, 7.08], [2.975, 5.859, 6.596], [3.034, 5.515, 0.719], [4.02, 2.4, 4.418], [5.692, 4.632, 9.355], [0.441, 6.65, 8.557], [5.693, 1.707, 9.518], [9.027, 10.13, 4.417], [4.668, 3.634, 7.338], [3.466, 7.278, 9.196], [5.962, 3.594, 1.191], [5.74, 6.967, 7.701], [3.741, 4.588, 2.896], [0.667, 0.898, 4.715], [8.367, 3.956, 0.013]]}}, "structure_relaxed_by_dft": {"cubic_cell_side_angstrom": 10.595, "positions_angstrom": {"Al": [[8.772, 8.641, 3.489], [10.267, 6.676, 1.773], [5.833, 10.506, 5.961], [9.277, 2.347, 8.374], [7.738, 6.016, 3.143], [4.299, 1.04, 3.196], [0.14, 8.114, 7.523], [4.284, 8.8, 4.489], [2.812, 1.096, 0.96], [5.625, 0.063, 8.705], [8.922, 6.828, 5.964], [5.942, 3.101, 8.474], [9.78, 3.817, 3.662], [7.448, 9.841, 0.58], [0.184, 2.102, 5.947], [8.844, 2.351, 0.767], [5.953, 1.905, 0.686], [4.539, 8.376, 10.182], [1.61, 10.1, 5.234]], "Hf": [[6.086, 6.751, 5.64], [7.363, 8.234, 8.598], [10.429, 10.288, 10.309], [7.845, 0.851, 3.173], [3.525, 2.295, 6.325], [1.173, 5.005, 7.089], [2.374, 10.579, 8.421], [4.22, 5.635, 8.168], [8.62, 10.353, 6.414], [7.615, 3.886, 5.875], [1.848, 6.612, 10.172], [9.552, 5.321, 9.586], [1.76, 4.552, 2.141], [4.203, 6.537, 2.056], [1.102, 7.16, 4.493], [1.698, 9.038, 2.094], [6.721, 5.351, 0.361], [5.446, 3.805, 3.272], [1.25, 3.15, 9.779], [0.763, 1.527, 2.757]], "N": [[10.04, 1.735, 10.032], [9.903, 1.1, 7.191], [6.927, 10.052, 7.527], [10.343, 3.907, 8.37], [7.732, 5.64, 6.588], [7.536, 1.056, 0.948], [2.524, 0.34, 2.654], [10.499, 8.064, 3.158], [9.332, 2.271, 2.596], [8.967, 8.309, 7.137], [0.419, 5.206, 0.433], [0.031, 6.156, 5.879], [6.144, 9.294, 10.043], [1.824, 2.661, 1.119], [7.85, 7.313, 4.444]], "O": [[1.623, 3.114, 6.34], [3.396, 8.327, 1.068], [0.066, 10.39, 1.698], [2.47, 1.946, 8.718], [8.497, 6.423, 1.604], [9.56, 3.271, 5.386], [5.3, 8.714, 5.901], [4.036, 9.78, 8.941], [8.752, 9.257, 10.048], [2.518, 8.883, 4.214], [1.966, 10.55, 10.511], [2.544, 0.368, 6.413], [6.138, 5.668, 2.444], [8.033, 4.392, 3.773], [5.373, 6.879, 0.371], [7.586, 2.899, 7.783], [1.018, 3.314, 3.636], [7.72, 9.452, 2.301], [4.924, 10.39, 4.234], [5.824, 4.721, 5.057], [0.618, 7.899, 0.627], [2.347, 4.79, 8.911], [0.764, 9.362, 8.648], [7.192, 0.938, 5.278], [4.761, 7.243, 3.917], [10.547, 5.384, 3.048], [0.931, 8.695, 6.035], [7.88, 6.452, 9.561], [4.498, 1.18, 1.335], [6.075, 1.884, 3.131], [2.188, 6.728, 2.79], [4.897, 0.978, 7.072], [2.983, 5.831, 6.559], [3.048, 5.492, 0.708], [3.993, 2.398, 4.402], [5.681, 4.625, 9.343], [0.449, 6.636, 8.547], [5.67, 1.71, 9.511], [8.981, 10.111, 4.404], [4.681, 3.628, 7.311], [3.463, 7.269, 9.152], [5.928, 3.595, 1.191], [5.738, 6.946, 7.684], [3.699, 4.629, 2.92], [0.657, 0.881, 4.71], [8.365, 3.953, 0.022]]}}, "run_times": ["melt and quench on the learned potential PET-MAD-S 1.6 (with VASP's single points, to correct its pressure), 6 runs (97 to 102 atoms): 7,123 to 8,279 s each on 4 vCPUs (AMD EPYC).", "r²SCAN+rVV10 relaxation in VASP, 6 runs (97 to 102 atoms): 293 to 574 s each on 16 vCPUs (AMD EPYC, Intel Xeon).", "r²SCAN response to a field in VASP, 4 runs (100 to 102 atoms): 719 to 1,731 s each on 16 vCPUs (AMD EPYC, Intel Xeon).", "r²SCAN+rVV10 force constants in VASP, 4 runs (100 to 102 atoms): 526 to 689 s each on 16 vCPUs (AMD EPYC).", "r²SCAN+rVV10 elastic constants in VASP, 6 runs (97 to 102 atoms): 743 to 1,430 s each on 16 vCPUs (AMD EPYC, Intel Xeon).", "HSE06 levels in VASP, 4 runs (100 to 102 atoms): 142 to 282 s each on 16 vCPUs (AMD EPYC, Intel Xeon).", "r²SCAN optical spectrum in VASP, 4 runs (100 to 102 atoms): 643 to 1,006 s each on 16 vCPUs (AMD EPYC, Intel Xeon)."]}